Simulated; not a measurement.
{"formula": "RbAgNiF6", "space_group": "P312", "property": "relaxed structure and formation energy", "method": {"name": "r²SCAN+U (U = 2.4 eV on Ni)", "program": "dft", "known_error": "On oxides and halides with a U in our tests, it missed measured formation enthalpies by 0.03 eV per atom and volumes by 1% on average. Its competing phases and elements may have used any of our builds. Put on one zero, their energies agreed within 0.13 meV per atom in nine of ten, but about one magnetic run in fifty ended in another state."}, "notes": ["A learned potential took the relaxation's first steps, and DFT finished it. No distortion of lower symmetry was looked for, except any that an order of spins or orbitals brings, so the crystal may be unstable against one.", "The hull is built from a list of measured and predicted phases of these elements, in the same method. Most of those were relaxed by a learned potential and then loosely by DFT, which in a few left the potential's cell as it was.", "The energies of the metals with a U, and of O₂, F₂ and Cl₂, each have a shift that is fitted to measured formation enthalpies.", "In our tests on fluorides of Cr and Co, the method favoured the metal's higher valence by about 0.2 eV per metal atom, which bears on the energy above the hull.", "The formation energy is relative to bcc Rb, fcc Ag, Ni's fitted energy and F₂'s fitted energy.", "Our list of phases has no other structure of this formula, so none was compared.", "r²SCAN+U can choose the wrong magnetic order, or give one to a crystal that really has none."], "caution": "Some of these results are doubtful; see the notes after them.", "values": {"formation_energy_eV_per_atom": -1.989, "energy_above_hull_meV_per_atom": 71, "band_gap_eV": 1.11, "gap_is_direct": false, "least_direct_gap_eV": 1.31, "density_g_per_cm3": 3.88, "volume_Å3_per_atom": 17.39, "magnetic_order": "ferrimagnetic", "kind_of_order_is_decided_in_this_method": true, "net_moment_μB_per_formula_unit": 0.0, "dimensions_of_bonding": 3, "is_polar": false, "nearest_neighbours_Å": {"Ni–F": 2.0, "Ag–F": 2.09, "Rb–F": 2.8}, "neighbours": {"Rb": "6 F at 2.80 Å [RbF₆ octahedron, angles 77 to 104°]", "Ag": "6 F at 2.09 Å [AgF₆ octahedron, angles 78 to 95°]", "Ni": "6 F at 2.00 Å [NiF₆ octahedron, angles 82 to 94°]", "F": "1 Ni at 2.00 Å, 1 Ag at 2.09 Å (Ni–F–Ag 100°) and 1 Rb at 2.80 Å"}, "shortest_distances_of_other_pairs_Å": {"Ag–Ni": 3.15}, "lowest_mixture_of_other_formulas": [{"formula": "RbAgF4", "space_group": "P2_1/c", "share_of_atoms": 0.667, "formation_energy_eV_per_atom": -1.935, "structure_is_by_analogy": true}, {"formula": "NiF2", "space_group": "P4_2/mnm", "share_of_atoms": 0.333, "formation_energy_eV_per_atom": -2.309, "structure_is_from": "the Materials Project"}], "energy_above_that_mixture_meV_per_atom": 71}, "structure": {"cell": {"a": 5.451, "c": 6.084}, "sites": [["Rb", "1a", 0, 0, 0], ["Ag", "1d", "1/3", "2/3", 0.5], ["Ni", "1f", "2/3", "1/3", 0.5], ["F", "6l", 0.3766, 0.0118, 0.3189]], "relaxed_in": "r²SCAN+U (U = 2.4 eV on Ni)", "before_relaxation": {"source": "a calculated one from the Alexandria database", "space_group": "P312", "cell": {"a": 5.545, "c": 6.008}, "sites": [["Rb", "1a", 0, 0, 0], ["Ag", "1d", "1/3", "2/3", 0.5], ["Ni", "1f", "2/3", "1/3", 0.5], ["F", "6l", 0.3789, 0.0131, 0.312]]}}, "notes_on_the_results": {"notes": ["Through its 6 F, Ag shares edges with 3 Ni. Through its 6 F, Ni shares edges with 3 Ag. That count leaves out Rb.", "Occupations of the d shells' natural orbitals, out of 1 for each spin, with U = 2.4 eV on Ni: Ni, majority 1.00 × 2, 0.99 × 3 and minority 1.00 × 3, 0.11 × 2.", "The band gap runs from the top of the valence bands at a point near k = (0.33, 0.33, 0.07) in the spin of the positive moments to the bottom of the conduction bands at a point near k = (0.33, 0.33, 0.09) in the other. At their nearest, the two edges' k-points lie 0.02 Å⁻¹ apart. The least direct gap within one spin lies at a point near k = (0.67, −0.33, 0.08). Here k is in the reciprocal axes of the conventional cell.", "The crystal has moments on Ag, which has no U, and in our tests on such compounds the gap in r²SCAN+U was typically a third of HSE06's."]}, "run_times": {"relaxation_and_ground_state": ["The learned potential PET-OMat, first guess at the structure, which DFT may not use (9 atoms): 12 s on 4 vCPUs (AMD EPYC).", "r²SCAN+U single point, 12 runs: from 7 s (9 atoms, 4×4×4 k-mesh, light settings) to 35 s (9 atoms, 294 k-points, spin-polarised) on 4 vCPUs (Intel Xeon), summing to 3.7 min.", "r²SCAN+U single point (18 atoms, 147 k-points, spin-polarised): 30 s on 16 vCPUs (Intel Xeon).", "r²SCAN+U relaxation, 4 runs (9 atoms): from 10 s (150 k-points, 2 steps) to 42 s (4×4×4 k-mesh, spin-polarised, 7 steps) on 4 vCPUs (Intel Xeon), summing to 92 s.", "r²SCAN+U relaxation (18 atoms, 48 k-points, spin-polarised, 5 steps): 15 s on 16 vCPUs (Intel Xeon).", "r²SCAN+U single point with band energies, 2 runs (9 atoms, 294 k-points, spin-polarised): 7 s (bands at 42 k-points) and 14 s (bands at 70 k-points) on 16 vCPUs.", "r²SCAN+U single point with band energies (9 atoms, 294 k-points, bands at 25 k-points, spin-polarised): 38 s on 4 vCPUs (Intel Xeon).", "Together these used 42 vCPU-minutes."]}}